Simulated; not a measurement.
{"formula": "Ti2Pd2GaSb", "space_group": "I-42d", "property": "dielectric response", "method": {"name": "r²SCAN perturbation theory, at 0 K", "program": "dft"}, "notes": ["In our tests on crystals that have gaps under 1.5 eV and no Pb or Bi, the electronic permittivity was up to 40% off.", "The indices and the reflectance, at normal incidence, hold well below the gap and above the vibrations, and the polarisability is by Clausius and Mossotti's relation. A single permittivity is a mean over directions, and the single index and the reflectance follow from the mean electronic permittivity. The principal indices are listed lowest first, and the birefringence is their spread.", "Tensors have x along a and y in the plane of a and b, and a Born tensor is that of the atom at its site's listed position, with a row for each direction of the field.", "The listed frequencies are harmonic, at Γ and transverse, with each degenerate set given once. Stability away from Γ wasn't calculated.", "The static permittivity is for a cell that keeps its shape, so it leaves out any part from a piezoelectric strain.", "The values leave out spin–orbit coupling.", "The remaining notes are on the crystal's structure and ground state.", "In an intermetallic compound, boride, carbide or silicide of a transition metal, the gap in r²SCAN can be too wide as well as too narrow."], "caution": "Some of these results are doubtful; see the notes after them.", "structure": {"cell": {"a": 6.068, "c": 12.092}, "sites": [["Ti", "8c", 0, 0, 0.2438], ["Pd", "8d", 0.242, 0.25, 0.125], ["Ga", "4a", 0, 0, 0], ["Sb", "4b", 0, 0, 0.5]], "relaxed_in": "r²SCAN", "starting_structure": "a calculated one from the Open Quantum Materials Database"}, "values": {"static_permittivity": 27.3, "electronic_permittivity": 21.9, "ionic_permittivity": 5.35, "refractive_index": 4.68, "principal_refractive_indices": [4.677, 4.677, 4.686], "birefringence": 0.009, "reflectance_below_the_gap": 0.42, "electronic_polarisability_Å3_per_formula_unit": 23.2, "static_permittivity_tensor": [[27.1, 0, 0], [0, 27.1, 0], [0, 0, 27.5]], "electronic_permittivity_tensor": [[21.9, 0, 0], [0, 21.9, 0], [0, 0, 22.0]], "born_charges_e": [{"site": "Ti", "mean": 2.76, "tensor": [[3.04, 0.41, 0], [0.5, 2.49, 0], [0, 0, 2.76]]}, {"site": "Pd", "mean": -3.7, "tensor": [[-3.72, 0, 0], [0, -3.68, -0.15], [0, -0.53, -3.71]]}, {"site": "Ga", "mean": 0.95, "tensor": [[1.0, 0.11, 0], [-0.11, 1.0, 0], [0, 0, 0.83]]}, {"site": "Sb", "mean": 0.93, "tensor": [[0.87, -0.17, 0], [0.17, 0.87, 0], [0, 0, 1.06]]}], "infrared_active_frequencies_cm-1": [104, 111, 114, 140, 163, 176, 190, 194, 201, 221, 229, 232, 262, 263], "permittivity_that_each_adds": [0.03, 0.03, 0.09, 0.02, 0.03, 0.02, 0.16, 0.1, 0.38, 2.43, 0.08, 1.27, 0.61, 0.1], "other_optical_frequencies_cm-1": [110, 147, 158, 159, 176, 205, 234, 235, 249], "highest_polar_longitudinal_frequency_cm-1": 272}, "ground_state": {"method": "r²SCAN", "program": "dft", "energy_above_hull_meV_per_atom": 8, "magnetic_order": "none"}, "notes_on_the_results": {"notes": ["The k-mesh may be coarse for the vibrations. It wasn't refined further, since a small error in their forces would change the static permittivity by under 4%.", "The least direct gap is only 0.63 eV in r²SCAN, whose gaps are usually too narrow, so the electronic permittivity and the figures that grow with it may be too large. In our tests r²SCAN's ε∞ was 7% above measurement in GaAs, but 29% in Cu₂O, whose band edge has d states.", "Of the 5.35 that the ions add to the mean permittivity, 2.43 comes from the vibration at 221 cm⁻¹ (kinetic energy 63% Ti and 30% Pd), 1.27 from that at 232 cm⁻¹ (58% Ti and 36% Pd) and 0.61 from that at 262 cm⁻¹ (79% Ti and 12% Sb). The lowest vibration that adds 0.1 or more is at 190 cm⁻¹ (45% Ga, 21% Pd, 19% Sb and 15% Ti), and adds 0.16. The polar vibrations' mean frequency, weighted by what each adds and taken over inverse squares, is 218 cm⁻¹.", "The lowest optical vibration's kinetic energy is 48% Sb and 47% Pd, and the highest one's 75% Ti and 13% Pd."], "on_the_method": {"known_error": "In our tests against measurements, in r²SCAN, electronic permittivities over 5, in transition metals' compounds, were typically 16% too high (12 crystals), and static ones from 20 to 40 were 16% off (20, mostly measured at room temperature)."}}, "run_times": {"this_property": ["r²SCAN DFPT Γ-point phonons, permittivity and Born charges with their ground state (12 atoms, 200 k-points, further k-points of its own for the field's response): 2.3 min on 16 vCPUs (Intel Xeon)."]}}